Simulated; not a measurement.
{"formula": "W3O7F", "space_group": "Cmmm", "property": "orbital make-up of the electronic states", "method": {"name": "r²SCAN+U (U = 3 eV on W), with Löwdin's projections of the states", "program": "our DFT code", "known_error": "In our tests on eleven compounds of Cr to Ni, VASP's U, which acts on other orbitals than our DFT code's, gave the d states 1 to 9 points more of the valence edge, in one made the lowest empty state another band's, and moved the d states' centre up by up to 0.4 eV and the anion's p down by up to 0.6 in the five where those were compared, while another choice of orbitals often changes a share by 10 to 60% of itself."}, "notes": ["Our DFT code projects the states on free atoms' orbitals, made orthogonal by Löwdin's method, and our own script averages over energy, so counts and shares are approximate.", "A shell's centre is the mean energy of the middle 80% of its filled states, over all its element's atoms, and its marks are the means around their 10% and 90% points. Its count includes its share of the bonds, so a formally empty shell has one too.", "What a shell has below the lowest energy that is counted, as in the 2s bands of N, O and F, is left out, so its count can be short.", "Energies are from the Fermi level, and states are counted down to −12 eV. A shell may have gaps between its marks, so its centre is a mean and needn't be a level. Weight in a distant band can pull a mark far out, and the centre too.", "The U lowers the filled states of the shell that it acts on and raises the empty ones, so these figures depend on its size.", "Densities of states are of both spins, and are converged to about 5%, except beside narrow peaks and in dips. Those at the Fermi level are averaged over about 0.1 eV, so beside a steep edge they take in its tail.", "The rest of the states lies in shells that aren't named, such as most elements' outer s, or in no orbital, as between the atoms. Most metals' empty p shells aren't projected on, so their neighbours' counts and shares take in part of that weight.", "These states are calculated without spin–orbit coupling, which would split W 5d.", "The remaining notes are on the crystal's structure and ground state.", "The magnetic orders were compared without spin–orbit coupling, which is strong on W, and can change which is lowest.", "r²SCAN+U can choose the wrong magnetic order, or give one to a crystal that really has none.", "A U can give moments to a compound with one d electron that really has none, as it does the metal SrVO₃, and VO₂, whose ions really pair."], "caution": "The crystal's structure or ground state is in some doubt; see the notes after the results.", "values": {"filled_shells": {"W 5d": {"electrons_per_atom": 3.2, "centre_eV": -6.0, "lower_mark_eV": -9.1, "upper_mark_eV": -1.2}, "O 2p": {"electrons_per_atom": 4.9, "centre_eV": -5.71, "lower_mark_eV": -8.7, "upper_mark_eV": -3.5}, "F 2p": {"electrons_per_atom": 5.6, "centre_eV": -6.9, "lower_mark_eV": -9.1, "upper_mark_eV": -5.0}}, "states_at_the_fermi_level_per_eV_per_atom": 0.11, "mean_states_per_eV_per_atom_in_ranges_from_the_fermi_level": {"−1.5 to 0 eV": 0.1, "−0.3 to 0 eV": 0.12, "0 to 0.3 eV": 0.11, "0 to 1.5 eV": 0.23}, "shares_at_the_fermi_level_percent": {"W 5d": 67, "O 2p": 30, "F 2p": 1, "the rest": 3}, "states_at_the_fermi_level_per_eV_per_atom_of_its_element": {"W 5d": 0.26, "O 2p": 0.051, "F 2p": 0.007}}, "structure": {"cell": {"a": 6.247, "b": 10.881, "c": 3.794}, "sites": [["W", "2a", 0, 0, 0], ["W", "4i", 0, 0.3036, 0], ["O", "2d", 0, 0, 0.5], ["O", "4j", 0, 0.3084, 0.5], ["O", "8p", 0.1893, 0.1503, 0], ["F", "2b", 0.5, 0, 0]], "relaxed_in": "r²SCAN+U (U = 3 eV on W)", "starting_structure": "a calculated one from the Materials Project"}, "ground_state": {"method": "r²SCAN+U", "program": "our DFT code", "energy_above_hull_meV_per_atom": 11, "magnetic_order": "antiferromagnetic", "kind_of_order_is_decided_in_this_method": false}, "notes_on_the_results": {"notes": ["Within 1.5 eV of the Fermi level the density of states, per eV and atom and averaged over about 0.1 eV, is highest (0.47) at the upper end of that range. Within 1.5 eV of the Fermi level it is lowest (0.066) at −1.40 eV.", "The remaining notes are on the crystal's structure and ground state.", "The magnetic order is undecided, since the lowest states are too close to rank with confidence.", "The electrons with a U may settle in several states, and this is the lowest that a search found in this cell.", "A U works against bonds between atoms of Mo or W, and favours moments in their place. In this crystal, atoms of Mo or W have moments, and their polyhedra share edges or faces. Not all such neighbours really bond. But if these do, their moments, their couplings and the gap may be false, and a form with shorter bonds may be more stable. An oxide may also seem much more stable than it is: of 36 with such moments, the U lowered the energy above the hull in 28, and by over 100 meV per atom in 11.", "The crystal comes out as a metal with its U, which suits insulators: a U favours moments, and an order of charges or orbitals that would open a gap can be missed."]}, "run_times": {"this_property": ["Our DFT code, r²SCAN+U single point with density of states (22 atoms, 216 k-points, 1,122-point k-mesh for the density of states, spin-polarised): 72 s on 16 vCPUs (AMD EPYC)."]}}